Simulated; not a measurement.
{"formula": "MoO3", "space_group": "Pnma", "property": "core-level binding energy in X-ray photoemission", "of": {"line": "Mo 3d5/2"}, "method": {"name": "HSE06 without the valence electrons' spin–orbit coupling, with a core electron taken out of one atom in a supercell of 128 atoms, and the valence electrons relaxed (ΔSCF)", "program": "dft", "known_error": "In our tests without moments, this calculation in HSE06 put 15 measured lines of elements past Ti too low by 0.4 to 2.8 eV, so only differences between one element's crystals should be set against measurements."}, "notes": ["The hole leaves the supercell charged. The DFT code adds 0.33 eV for its periodic images, with the electrons' permittivity of 4.1 to 5.8 that it gives in r²SCAN.", "Counted from the valence band's top, an energy tells as much of that top as of the atom's charge, and a spectrum that is counted from the Fermi level would lie higher.", "The energies are the calculation's own, with no measured line to set their scale. In the supercell, the DFT code's search for a lower state of the electrons was off. Satellites, vibrations and surfaces are left out.", "The remaining notes are on the crystal's structure and ground state.", "A real form can lie above another if it is made at high pressure or temperature. DFT can also misrank two forms, as r²SCAN puts rutile above anatase, and hcp Co above bcc.", "The gap in r²SCAN+rVV10 is typically 20 to 30% too narrow, by our tests."], "caution": "The crystal's structure or ground state is in some doubt; see the notes after the results.", "values": {"binding_energy_from_the_valence_band_top_eV": 228.81, "counted_from": "the valence band's top"}, "structure": {"cell": {"a": 13.767, "b": 3.677, "c": 3.906}, "sites": [["Mo", "4c", 0.105, 0.25, 0.0779], ["O", "4c", 0.0889, 0.25, 0.5206], ["O", "4c", 0.2256, 0.25, 0.0345], ["O", "4c", 0.4338, 0.25, 0.4999]], "relaxed_in": "r²SCAN+rVV10", "starting_structure": "a measured one from the Crystallography Open Database"}, "ground_state": {"method": "r²SCAN+rVV10", "program": "dft", "energy_above_hull_meV_per_atom": 24, "magnetic_order": "none"}, "notes_on_the_results": {"notes": ["The same calculation in plain r²SCAN gives 230.55 eV. Part of that difference is the core's own, and alike in all of the element's crystals.", "The remaining notes are on the crystal's structure and ground state.", "The crystal lies 24 meV per atom above another structure of this formula, in space group P2_1/c."]}, "run_times": {"this_property": ["HSE06 single point (16 atoms, 32 k-points): 17 s on 16 vCPUs (AMD EPYC).", "r²SCAN DFPT permittivity and Born charges with their ground state (16 atoms, 112 k-points, further k-points of its own for the field's response): 12 s on 16 vCPUs (AMD EPYC).", "pydefect, image-charge correction: 2 s on 4 vCPUs (AMD EPYC).", "HSE06 ΔSCF core-level binding energy from a ground state and a spin-polarised core-hole run (128 atoms, 4 k-points): 53 min on 32 vCPUs (Intel Xeon).", "r²SCAN+rVV10 single point (16 atoms, 32 k-points): 6 s on 4 vCPUs (AMD EPYC).", "r²SCAN single point (16 atoms, 32 k-points): 4 s on 4 vCPUs (AMD EPYC).", "r²SCAN ΔSCF core-level binding energy from a ground state and a spin-polarised core-hole run (128 atoms, 4 k-points): 2.4 min on 16 vCPUs (AMD EPYC).", "Together these used 29 vCPU-hours."]}}